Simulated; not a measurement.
{"formula": "K2Mn(SO4)2·2H2O", "space_group": "P-1", "property": "relaxed structure and ground state", "method": {"name": "BLYP", "program": "dft", "in_general": "The crystal is relaxed with density functional theory in a plane-wave PAW code, using BLYP, a GGA functional, with spin. DFT starts from a learned potential's guess (PET-MAD or PET-OMat) where that lies near the starting structure, and from the starting structure too where the guess goes far. A few collinear magnetic orders are tried wherever a moment survives, and the relaxation keeps the starting symmetry unless such an order lowers it. All this is at 0 K, for perfectly ordered crystals, without zero-point energy, spin–orbit coupling, a Hubbard U or long-range dispersion forces."}, "caution": "Some of these results are doubtful; see the notes after them.", "values": {"volume_Å3_per_atom": 13.02, "density_g_per_cm3": 2.43, "formation_energy_eV_per_atom": -1.422, "band_gap_eV": 2.53, "least_direct_gap_eV": 2.53, "magnetic_order": "antiferromagnetic", "net_spin_moment_μB_per_formula_unit": 0.0, "largest_atomic_spin_moment_μB": 4.22}, "structure": {"cell": {"a": 6.726, "b": 7.696, "c": 10.984, "alpha": 72.31, "beta": 73.43, "gamma": 68.64}, "sites": [["K", "2i", 0.204, 0.2477, 0.1047], ["K", "2i", 0.2711, 0.7359, 0.4276], ["Mn", "2i", 0.2454, 0.0313, 0.7496], ["H", "2i", 0.1616, 0.4208, 0.7138], ["H", "2i", 0.2662, 0.6668, 0.865], ["H", "2i", 0.3776, 0.6787, 0.7148], ["H", "2i", 0.3567, 0.324, 0.7936], ["S", "2i", 0.2637, 0.7809, 0.0732], ["S", "2i", 0.2611, 0.2288, 0.4146], ["O", "2i", 0.0644, 0.3574, 0.3607], ["O", "2i", 0.1109, 0.8764, 0.1822], ["O", "2i", 0.166, 0.6578, 0.0419], ["O", "2i", 0.1874, 0.1179, 0.5499], ["O", "2i", 0.2436, 0.7332, 0.7755], ["O", "2i", 0.2893, 0.3092, 0.7295], ["O", "2i", 0.3049, 0.9366, 0.954], ["O", "2i", 0.3917, 0.0859, 0.3288], ["O", "2i", 0.4016, 0.339, 0.4191], ["O", "2i", 0.4756, 0.6653, 0.1153]], "relaxed_in": "BLYP", "starting_structure": "a measured one from the Crystallography Open Database", "before_relaxation": {"space_group": "P-1", "cell": {"a": 6.574, "b": 7.332, "c": 10.7, "alpha": 72.89, "beta": 73.91, "gamma": 69.77}, "sites": [["K", "2i", 0.2094, 0.2512, 0.0997], ["K", "2i", 0.265, 0.734, 0.4267], ["Mn", "2i", 0.2475, 0.0274, 0.7495], ["H", "2i", 0.181, 0.409, 0.7205], ["H", "2i", 0.271, 0.668, 0.841], ["H", "2i", 0.335, 0.685, 0.718], ["H", "2i", 0.337, 0.327, 0.7836], ["S", "2i", 0.254, 0.7761, 0.0755], ["S", "2i", 0.2665, 0.2269, 0.4162], ["O", "2i", 0.0743, 0.3671, 0.363], ["O", "2i", 0.1087, 0.8808, 0.1824], ["O", "2i", 0.1417, 0.6583, 0.0441], ["O", "2i", 0.1894, 0.1053, 0.5476], ["O", "2i", 0.238, 0.7229, 0.7717], ["O", "2i", 0.2877, 0.3141, 0.7306], ["O", "2i", 0.3091, 0.9291, 0.9554], ["O", "2i", 0.3931, 0.089, 0.3244], ["O", "2i", 0.412, 0.3316, 0.4296], ["O", "2i", 0.4595, 0.6484, 0.1208]]}}, "measured": ["Measured at an unlisted temperature: a = 6.574 Å, b = 7.332 Å, c = 10.700 Å, α = 72.89°, β = 73.91° and γ = 69.77° (Zeitschrift für Kristallographie 217, 242, 2002; COD 8103745). The relaxed volume is 9.1% larger. In the measured cell, the relaxed fractional coordinates put every atom but H within 0.18 Å of its measured place, and every H within 0.27 Å. A measured place of H is often rough, above all where it was found with X-rays, which hardly see H and put it too near the atom that it is bonded to."], "notes_on_the_results": {"notes": ["Relaxed K₂Mn(SO₄)₂·2H₂O: space group P-1, 38 atoms in the primitive cell, 13.02 Å³ per atom, 2.43 g/cm³", "Neighbours: K1 has 9 O at 2.82 to 3.09 Å. K2 has 9 O (7 at 2.84 to 2.94 and 2 at 3.39 to 3.44 Å) [1 more O at 3.77 Å]. Mn has 6 O at 2.20 to 2.28 Å [MnO₆ octahedron, angles 85 to 96°]. H1, H2 and H3 have 1 O at 0.98 to 0.99 Å, and face 1 O at 1.76 to 1.97 Å (O–H···O 147 to 167°). H4 has 1 O at 0.99 Å, and faces 1 O at 1.74 Å (O–H···O 168°). S1 and S2 have 4 O at 1.49 to 1.52 Å. O1, O3 and O9 have 1 S at 1.49 to 1.50 Å and 2 K at 2.86 to 3.09 Å. O2, O7 and O8 have 1 S at 1.52 Å, 1 Mn at 2.21 to 2.28 Å (S–O–Mn 133 to 136°) and 2 K at 2.82 to 3.08 Å. O4 has 1 S at 1.52 Å, 1 Mn at 2.20 Å (S–O–Mn 142°) and 2 K at 2.84 and 3.39 Å. O5 and O6 have 2 H at 0.98 to 0.99 Å (107 to 109° apart), 1 Mn at 2.20 to 2.23 Å and 1 K at 2.89 to 2.92 Å. O10 has 1 S at 1.50 Å and 1 K at 2.83 Å. The shortest K–S distance is 3.45 Å.", "DFT ends in this structure both from the starting structure and from a learned potential's guess.", "Formation energy: −1.422 eV per atom, from bcc K (space group Im-3m), α-Mn (space group I-43m, taken as ferrimagnetic, unlike the real metal), H₂ molecules, orthorhombic S₈ (space group Fddd) and O₂ molecules.", "Magnetism: antiferromagnetic, with no net moment. Spins are opposed in all of the Mn–Mn pairs at 5.53 Å and in all at 5.63 Å. The spins form alternating (001) layers, 5.1 Å apart. The moments within atomic spheres, whose radii are about 0.4 of each atom's shortest bond and so grow with it, are Mn ±4.22 μB.", "This is the lowest state found from 16 collinear starts. On the structure relaxed from parallel spins, rougher runs with fewer k-points give the states these energies in meV per Mn, by the share of Mn–Mn pairs that are opposed: all at 5.53 Å, all at 5.63 Å, none at 6.73 Å and all at 7.70 Å, −5.2; all at 5.53 Å, all at 5.63 Å, all at 6.73 Å and all at 7.70 Å, −5.2; this order (all at 5.53 Å, all at 5.63 Å, none at 6.73 Å and none at 7.70 Å), −5.1; all at 5.53 Å, all at 5.63 Å, all at 6.73 Å and none at 7.70 Å, −5.0; parallel, 0. With the full k-points, and relaxed only where that promised a gain, this state lies 5.0 meV per Mn below parallel spins. Relaxing this order promised next to no gain, so its structure is the one to which the parallel start relaxed. The order that is lowest in the list has no final run to set against this one, so the pattern of the opposed spins is in doubt. The list leaves out further states, from −2.8 up.", "Band gap (BLYP): 2.53 eV, direct, at the zone-boundary point k = (0.5, 0.5, 0). The conduction bands are as low at the zone-boundary point k = (0.5, 0.5, 0.5), to within 0.01 eV. Here k is in the reciprocal axes of the conventional cell."], "on_the_method": {"caveats": ["Relaxing this order promised next to no gain, so its structure is the one to which the parallel start relaxed. The order that is lowest in the list has no final run to set against this one, so the pattern of the opposed spins is in doubt."]}}, "run_times": {"this_calculation": ["The learned potential PET-OMat, first guess at the structure, which DFT may not use (38 atoms): 15 s on 4 vCPUs (Intel Xeon).", "BLYP single point, 26 runs (spin-polarised): from 5 s (38 atoms, 18 k-points, light settings) to 1.8 min (38 atoms, 90 k-points) on 16 vCPUs, summing to 9.4 min.", "BLYP relaxation, 2 runs (38 atoms, 18 k-points, spin-polarised, 9 steps): 31 to 39 s each on 16 vCPUs (Intel Xeon).", "BLYP single point with band energies, 2 runs (38 atoms, 90 k-points, spin-polarised): 57 s (bands at 14 k-points) and 78 s (bands at 94 k-points) on 16 vCPUs (AMD EPYC).", "Together these used 3.4 vCPU-hours."]}}